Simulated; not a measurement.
{"formula": "C12H12CuN2O6", "space_group": "Cc", "property": "refractive index and optical absorption", "method": {"name": "r²SCAN+rVV10 by independent particles, moved to HSE06's gap, without excitons, local fields, phonons or spin–orbit coupling", "program": "dft", "known_error": "We have no test on magnets, and in our tests on 54 other crystals with direct gaps over 1.2 eV, it missed the refractive index measured below the gap by 3% on average."}, "notes": ["The onsets share the error of HSE06's gap. In our tests on nine magnetic oxides of copper, HSE06's gap was always wider than the measured one, by 1.4 eV on average.", "Coordinates of k are in the reciprocal axes of the conventional cell.", "The remaining notes are on the crystal's structure and ground state.", "r²SCAN binds monovalent Cu in oxides too weakly against divalent Cu and the metal, by about 0.1 eV for each Cu atom in our test against measurement. So it makes Cu₂O unstable against CuO and Cu, though the real one is stable.", "Without a U, the gap in r²SCAN+rVV10 of a compound with moments on an open d shell can be several times too narrow.", "r²SCAN+rVV10 can choose the wrong magnetic order, or give one to a crystal that really has none."], "caution": "Some of these results are doubtful; see the notes after them.", "structure": {"cell": {"a": 4.819, "b": 25.179, "c": 10.649, "beta": 96.13}, "sites": [["N", "4a", 0, 0.0564, 0], ["N", "4a", 0.1851, 0.3246, 0.2805], ["H", "4a", 0.0426, 0.463, 0.7205], ["H", "4a", 0.2049, 0.3669, 0.784], ["H", "4a", 0.1995, 0.4983, 0.4351], ["H", "4a", 0.2347, 0.2755, 0.8062], ["H", "4a", 0.2943, 0.1363, 0.5688], ["H", "4a", 0.2994, 0.2522, 0.0278], ["H", "4a", 0.3233, 0.105, 0.0742], ["H", "4a", 0.422, 0.1362, 0.4413], ["H", "4a", 0.4071, 0.3731, 0.9067], ["H", "4a", 0.3855, 0.4303, 0.0806], ["H", "4a", 0.405, 0.1908, 0.9094], ["H", "4a", 0.4477, 0.335, 0.1427], ["Cu", "4a", 0.3384, 0.3859, 0.3845], ["C", "4a", 0.0059, 0.2314, 0.1588], ["C", "4a", 0.2079, 0.263, 0.1124], ["C", "4a", 0.2304, 0.0223, 0.662], ["C", "4a", 0.232, 0.0659, 0.0785], ["C", "4a", 0.2916, 0.3093, 0.1756], ["C", "4a", 0.3525, 0.0666, 0.7452], ["C", "4a", 0.354, 0.0276, 0.1599], ["C", "4a", 0.3825, 0.4919, 0.5011], ["C", "4a", 0.3954, 0.2523, 0.7681], ["C", "4a", 0.3984, 0.3179, 0.59], ["C", "4a", 0.4892, 0.4683, 0.0815], ["C", "4a", 0.4902, 0.2057, 0.8262], ["O", "4a", 0.0212, 0.1699, 0.9937], ["O", "4a", 0.1073, 0.4392, 0.2882], ["O", "4a", 0.2029, 0.1057, 0.7632], ["O", "4a", 0.1987, 0.3426, 0.6268], ["O", "4a", 0.2169, 0.3812, 0.8698], ["O", "4a", 0.2513, 0.145, 0.4806]], "relaxed_in": "r²SCAN+rVV10", "starting_structure": "a measured one from the Crystallography Open Database"}, "values": {"refractive_index_at_long_wavelengths": 1.67, "electronic_permittivity": 2.8, "refractive_index_at_589_nm": 1.7, "refractive_index_at_589_nm_by_polarisation": {"at 30° from c": 1.66, "at 36° from a": 1.7, "along b": 1.74}, "birefringence_at_long_wavelengths": 0.074, "birefringence_at_589_nm": 0.081, "abbe_number": 36, "onset_of_direct_absorption_at_1_per_μm_eV": 4.89, "onset_above_band_gap_eV": 0.77, "onset_of_direct_absorption_at_10_per_μm_eV": 6.03, "direct_absorption_at_589_nm_per_μm": 0, "efficiency_of_an_ideal_solar_cell_0.5_μm_thick_by_direct_absorption_percent": 0.0}, "ground_state": {"method": "r²SCAN+rVV10", "program": "dft", "energy_above_hull_meV_per_atom": 203, "magnetic_order": "antiferromagnetic", "kind_of_order_is_decided_in_this_method": false}, "notes_on_the_results": {"notes": ["Every transition is moved up by 2.29 eV, which makes the least direct gap 4.18 eV, as in HSE06. The band gap in HSE06 is 4.11 eV, and without phonons nothing is absorbed between the two.", "The transition across r²SCAN+rVV10's least direct gap, at the zone-boundary point k = (0, 1, 0.5), is forbidden or nearly so: its Kane energy 2|p|²/m is under 0.01 eV. The first transition at that point whose mean Kane energy is 1 eV or more lies 2.87 eV higher.", "Direct absorption that is under 1 per μm, but can still matter in a thick piece, begins at the least direct gap of 4.18 eV.", "Some polarisation reaches 1 per μm at 4.49 eV, but from 4.59 to 4.87 eV none does, and only at 5.03 eV do they all. The first polarisation lies perpendicular to the bc plane and the last at 41° from a, 45° apart. In between, the strongest absorption falls back to 0.00 per μm, at 4.80 eV.", "Up to 11 eV, the mean ε₂, smoothed, has peaks of 3.6 at 7.6 eV and 1.3 at 9.1 eV.", "The shift exceeds the gap that it corrects, so the strength of the absorption near the edge is uncertain. Where that absorption is strong, the index is uncertain too, even at long wavelengths. In a magnet one shift for all transitions is crude, and those within an ion's own shell, which colour many such crystals, are missing.", "A weaker band lies below the main absorption, and the onset at 1 per μm may be either's.", "The remaining notes are on the crystal's structure and ground state.", "Its volume ends 5% smaller than in the measured structure from which it began.", "The magnetic order is undecided, since the lowest states are too close to rank with confidence.", "The gap depends on the order: in r²SCAN+rVV10 and on the same k-points, another state, with a net moment of 1.0 μB per formula unit, has a gap that is 0.07 eV narrower."]}, "run_times": {"this_property": ["HSE06 single point with band energies (66 atoms, 15 k-points, bands at 5 k-points, spin-polarised): 2.2 min on 32 vCPUs (AMD EPYC).", "r²SCAN+rVV10 single point with independent-particle optics, 2 runs (66 atoms, 81 k-points, spin-polarised): 7.5 min (1 k-point for the optics, 85 empty bands) and 51 min (157 empty bands) on 16 vCPUs (AMD EPYC).", "Together these used 17 vCPU-hours."]}}